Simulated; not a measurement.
{"material": "amorphous SiO₂/largely crystalline HfO₂ with an oxide layer of 75% Sr and 25% Lu", "family": "dipole layers between amorphous silica and largely crystalline hafnia", "design": {"dopant": "Sr", "codopant": "Lu", "share": 25}, "added_cations_1e14_per_cm2": {"Lu": 1.81, "Sr": 5.44}, "method": "Learned potentials made this structure. NEP89 quenched the two films, and PET-MAD relaxed them, and then, with every mass set to 25 u, melted the middle of the stack at 5000 K, held it at 3200 K for 4.5 ps, cooled it to 1400 K in 9 ps and then to 100 K, and relaxed it. r²SCAN at 500 eV (PAW, Γ point, dipole correction) then relaxed it for up to 12 steps, towards 0.12 eV/Å. Atoms tagged 0 stayed where the potentials put them, and those tagged 2 moved as one body. The undoped stacks' and crystalline oxides' values were calculated beforehand in the DFT code, with the same PAW files. A threshold shift is the vacuum step of a blank, which is the same stack with a layer of HfO₂, less this stack's.", "check_against_measurements": "This method missed its check: for six elements, differences between mean shifts were 0.32 V off, where 0.25 was allowed and predicting no change gives 0.44. That supports a large change's direction, and not its size. The other quantities are unchecked. No measured shift was compared for Lu. Measured with Sr alone, in other stacks: the most negative of five caps of unknown dose (Kirsch et al., Applied Physics Letters, 2008), whose shifts were 0.25 to 0.6 V in size (Sivasubramani et al., VLSI Symposium 2007).", "limits": "There is no silicon channel, gate metal or fixed charge, and the layer was put at the interface by hand. The potentials have no explicit long-range electrostatics. PET-MAD's energies favour large dipoles more than r²SCAN's do, so it probably exaggerates differences between layers. The slab's free faces can set its gap. The melt's height is fixed by an assumed volume for each oxide, which the added thickness mostly repeats.", "note": "This is one small glass. Its step scatters from glass to glass by 0.6 to 1.2 V, depending on the layer, so only the mean of many is a prediction. A state's shares are as the DFT code divides it among the atoms, and another division would give other shares.", "zero_of_the_shifts": "The blank only adds HfO₂ to HfO₂, which should shift nothing, yet its vacuum step lies 0.26 ± 0.05 V from that of the stack with no layer, for an unknown cause. So the zero of these shifts is unsure by about that much, and those from the blank were mostly more negative than the measured ones.", "threshold_shift_of_all_cells_V": {"mean": -1.041, "standard_error": 0.085, "cells": 128, "mean_from_the_stack_with_no_layer": -0.776}, "r2SCAN": {"vacuum_step_hafnia_less_silica_eV": -0.745, "slab_gap_eV": 4.238, "highest_filled_state_shares": {"O": 0.89, "Si": 0.0, "Hf": 0.0, "Lu": 0.08, "Sr": 0.02}, "lowest_empty_state_shares": {"O": 0.54, "Si": 0.04, "Hf": 0.26, "Lu": 0.02, "Sr": 0.13}, "threshold_shift_V": -0.863, "largest_force_left_eV_per_angstrom": 0.107, "dopants": {"Lu": {"effective_coordination_number": 4.66, "oxygen_bond_angstrom": 2.186, "share_of_its_oxygens_on_Si": 0.36, "share_of_its_oxygens_on_Hf": 0.73}, "Sr": {"effective_coordination_number": 4.06, "oxygen_bond_angstrom": 2.472, "share_of_its_oxygens_on_Si": 0.67, "share_of_its_oxygens_on_Hf": 0.43}}, "Si_O_Si_bridges": 42, "oxygens_on_one_Si": 12, "O_O_bonds": 0}, "structure_from_the_learned_potentials": {"cell_angstrom": [10.5, 10.5, 29.0], "elements": "O O O Si O Si O Si O O O Si Si O Si O Si O O Si O O O Si Si O O O Si Si O Si O Si O Si O Si O Si O O Si O Si O O O O Si O O O O O O O O O O Si O Si O Si O O O O O Si O Hf Hf O Hf O O O O O O Hf O Hf Hf O Hf O Hf O O O O O Hf Hf Hf O O Hf O Hf O O O O Hf Hf O O O Hf O O O Hf O O Hf O O O Hf O O O O O O Hf O Hf O O O Hf O O Hf O O Hf O O O Lu O Sr Sr Sr Sr O O Lu Sr Sr O O O O", "tags": "11101001101000111110100100000011100101010110010010110101001111001000111022211212212212111122111211121212112121212212112221222121211121221212122111111111111111111", "positions_angstrom": [[2.601, 5.929, 9.987], [2.643, 0.468, 11.953], [4.555, 0.437, 9.887], [3.048, 6.274, 8.472], [6.152, 8.392, 10.098], [3.704, 4.766, 6.006], [3.866, 1.414, 7.517], [9.589, 0.933, 10.825], [1.28, 9.582, 13.964], [5.513, 8.206, 5.392], [6.016, 5.87, 9.844], [8.765, 9.824, 6.324], [5.03, 0.634, 8.333], [2.208, 0.648, 5.568], [3.428, 10.152, 10.807], [3.626, 0.234, 14.478], [5.661, 7.238, 9.041], [7.686, 6.286, 15.143], [8.382, 1.518, 9.882], [8.962, 6.721, 6.515], [5.459, 6.997, 12.393], [8.94, 5.704, 7.795], [10.147, 10.12, 5.48], [2.437, 4.919, 11.266], [7.987, 1.631, 8.311], [7.657, 6.452, 5.545], [0.04, 3.918, 8.952], [5.44, 9.821, 7.442], [5.764, 9.775, 5.835], [8.961, 4.293, 8.592], [1.301, 5.167, 12.338], [6.217, 5.731, 15.517], [1.312, 1.567, 8.909], [3.611, 1.467, 5.916], [2.461, 5.691, 5.403], [5.669, 8.452, 11.685], [8.666, 0.412, 7.514], [5.238, 5.424, 12.651], [1.766, 6.825, 7.65], [1.141, 10.453, 9.042], [6.324, 6.992, 7.589], [8.138, 4.358, 9.975], [2.292, 0.384, 13.567], [6.371, 1.542, 8.384], [6.106, 6.777, 5.983], [5.2, 5.258, 14.271], [8.414, 3.063, 7.662], [5.112, 5.533, 5.58], [2.334, 9.651, 9.749], [1.471, 6.856, 6.041], [10.332, 10.236, 9.997], [8.967, 0.442, 12.175], [4.819, 0.511, 5.24], [1.576, 1.775, 13.908], [8.879, 8.308, 6.92], [6.517, 4.592, 12.019], [3.632, 4.993, 7.627], [3.628, 3.132, 5.594], [3.892, 4.825, 12.038], [0.032, 2.258, 11.062], [0.442, 9.381, 15.393], [6.538, 9.382, 12.659], [1.202, 9.896, 5.986], [1.726, 8.403, 5.507], [7.3, 5.488, 10.815], [1.096, 9.805, 7.591], [4.09, 7.516, 8.67], [7.354, 10.024, 5.508], [8.163, 6.664, 11.388], [2.253, 3.48, 10.468], [0.933, 2.867, 9.818], [10.402, 6.494, 5.774], [4.108, 9.392, 23.326], [9.365, 9.387, 23.338], [5.255, 0.638, 23.76], [3.244, 9.42, 19.67], [1.704, 4.146, 19.957], [0.329, 2.386, 21.942], [4.243, 7.622, 19.783], [5.58, 5.89, 21.941], [5.251, 4.141, 23.756], [6.942, 7.694, 20.088], [4.104, 5.888, 23.326], [8.111, 2.387, 21.755], [5.655, 0.788, 18.266], [1.446, 0.638, 22.224], [7.004, 4.192, 20.133], [0.583, 7.688, 18.486], [1.605, 2.317, 18.132], [8.408, 5.925, 19.652], [0.332, 9.388, 21.943], [8.106, 5.89, 21.755], [1.682, 0.668, 20.092], [1.177, 4.191, 16.123], [4.254, 4.099, 19.947], [1.441, 7.637, 22.22], [5.695, 4.199, 18.481], [3.03, 2.414, 19.637], [9.548, 7.624, 19.927], [2.815, 0.643, 23.699], [0.48, 0.52, 18.321], [0.008, 7.633, 23.754], [3.09, 5.836, 19.658], [5.25, 7.639, 23.757], [4.206, 0.707, 19.801], [6.912, 0.399, 19.866], [8.069, 0.639, 23.717], [5.663, 7.533, 18.296], [4.105, 2.388, 23.328], [9.504, 2.569, 17.671], [2.854, 5.885, 21.737], [9.774, 9.264, 18.043], [1.442, 4.136, 22.221], [2.86, 9.399, 21.739], [4.39, 2.462, 17.954], [5.586, 9.391, 21.947], [8.463, 2.497, 19.604], [4.39, 5.769, 18.043], [2.811, 4.14, 23.695], [9.363, 2.384, 23.338], [0.326, 5.886, 21.938], [1.834, 9.398, 18.283], [8.066, 7.639, 23.712], [6.696, 4.139, 22.237], [0.008, 4.135, 23.756], [6.94, 2.507, 18.307], [2.858, 2.386, 21.738], [9.702, 6.133, 17.836], [2.812, 7.64, 23.689], [9.538, 4.208, 19.655], [8.307, 9.299, 19.55], [9.445, 0.694, 19.663], [9.36, 5.885, 23.337], [6.267, 4.295, 16.359], [8.065, 4.138, 23.711], [8.115, 9.396, 21.756], [0.491, 4.152, 18.007], [0.012, 0.636, 23.759], [1.762, 7.6, 20.136], [6.7, 0.64, 22.241], [4.738, 9.431, 17.979], [5.585, 2.389, 21.948], [6.695, 7.64, 22.238], [1.747, 5.974, 18.117], [6.991, 5.902, 18.227], [0.698, 0.241, 16.271], [8.721, 7.577, 16.452], [8.247, 2.719, 14.219], [0.029, 3.494, 13.583], [8.967, 8.548, 12.569], [2.627, 6.148, 15.876], [2.692, 2.077, 15.976], [4.126, 8.953, 11.6], [6.383, 0.849, 16.35], [7.706, 2.542, 16.173], [7.05, 1.896, 12.428], [5.542, 9.473, 15.09], [5.43, 7.071, 16.137], [0.83, 7.952, 16.204], [9.382, 9.024, 15.001], [7.34, 8.664, 17.744]]}, "structure_after_r2SCAN": {"cell_angstrom": [10.5, 10.5, 29.0], "elements": "O O O Si O Si O Si O O O Si Si O Si O Si O O Si O O O Si Si O O O Si Si O Si O Si O Si O Si O Si O O Si O Si O O O O Si O O O O O O O O O O Si O Si O Si O O O O O Si O Hf Hf O Hf O O O O O O Hf O Hf Hf O Hf O Hf O O O O O Hf Hf Hf O O Hf O Hf O O O O Hf Hf O O O Hf O O O Hf O O Hf O O O Hf O O O O O O Hf O Hf O O O Hf O O Hf O O Hf O O O Lu O Sr Sr Sr Sr O O Lu Sr Sr O O O O", "tags": "11101001101000111110100100000011100101010110010010110101001111001000111022211212212212111122111211121212112121212212112221222121211121221212122111111111111111111", "positions_angstrom": [[2.57, 5.952, 9.974], [2.703, 0.558, 11.833], [4.606, 0.43, 9.884], [3.048, 6.274, 8.472], [6.165, 8.389, 10.054], [3.704, 4.766, 6.006], [3.866, 1.414, 7.517], [9.604, 0.928, 10.816], [1.329, 9.603, 13.718], [5.513, 8.206, 5.392], [5.99, 5.848, 9.818], [8.765, 9.824, 6.324], [5.03, 0.634, 8.333], [2.208, 0.648, 5.568], [3.46, 10.147, 10.762], [3.654, 0.293, 14.334], [5.656, 7.226, 9.028], [7.721, 6.256, 14.889], [8.392, 1.501, 9.873], [8.962, 6.721, 6.515], [5.466, 6.995, 12.333], [8.94, 5.704, 7.795], [10.147, 10.12, 5.48], [2.442, 4.944, 11.249], [7.987, 1.631, 8.311], [7.657, 6.452, 5.545], [0.04, 3.918, 8.952], [5.44, 9.821, 7.442], [5.764, 9.775, 5.835], [8.961, 4.293, 8.592], [1.381, 5.248, 12.382], [6.261, 5.733, 15.333], [1.332, 1.574, 8.9], [3.611, 1.467, 5.916], [2.461, 5.691, 5.403], [5.68, 8.449, 11.633], [8.666, 0.412, 7.514], [5.243, 5.418, 12.568], [1.766, 6.825, 7.65], [1.165, 10.46, 9.033], [6.324, 6.992, 7.589], [8.113, 4.315, 9.95], [2.315, 0.437, 13.431], [6.371, 1.542, 8.384], [6.106, 6.777, 5.983], [5.134, 5.259, 14.179], [8.414, 3.063, 7.662], [5.112, 5.533, 5.58], [2.378, 9.651, 9.696], [1.471, 6.856, 6.041], [10.368, 10.237, 9.998], [8.969, 0.414, 12.144], [4.819, 0.511, 5.24], [1.594, 1.821, 13.759], [8.879, 8.308, 6.92], [6.53, 4.588, 11.98], [3.632, 4.993, 7.627], [3.628, 3.132, 5.594], [3.926, 4.801, 11.93], [0.032, 2.256, 11.044], [0.476, 9.383, 15.129], [6.568, 9.386, 12.573], [1.202, 9.896, 5.986], [1.726, 8.403, 5.507], [7.288, 5.459, 10.768], [1.096, 9.805, 7.591], [4.09, 7.516, 8.67], [7.354, 10.024, 5.508], [8.178, 6.64, 11.272], [2.225, 3.508, 10.472], [0.933, 2.866, 9.809], [10.402, 6.494, 5.774], [4.207, 9.388, 23.034], [9.464, 9.383, 23.046], [5.354, 0.634, 23.468], [3.332, 9.425, 19.377], [1.791, 4.15, 19.651], [0.428, 2.382, 21.649], [4.327, 7.624, 19.525], [5.679, 5.886, 21.648], [5.35, 4.137, 23.463], [7.039, 7.691, 19.807], [4.203, 5.884, 23.033], [8.21, 2.383, 21.463], [5.743, 0.792, 18.027], [1.545, 0.634, 21.931], [7.113, 4.203, 19.848], [0.669, 7.689, 18.198], [1.7, 2.323, 17.824], [8.505, 5.93, 19.369], [0.43, 9.384, 21.65], [8.205, 5.886, 21.462], [1.783, 0.66, 19.79], [1.208, 4.222, 15.836], [4.337, 4.094, 19.694], [1.54, 7.633, 21.927], [5.776, 4.195, 18.24], [3.118, 2.415, 19.348], [9.64, 7.629, 19.644], [2.914, 0.639, 23.406], [0.582, 0.515, 18.021], [0.107, 7.629, 23.461], [3.17, 5.842, 19.365], [5.349, 7.635, 23.464], [4.3, 0.715, 19.533], [7.007, 0.391, 19.61], [8.168, 0.635, 23.424], [5.751, 7.538, 18.064], [4.204, 2.384, 23.035], [9.574, 2.626, 17.382], [2.953, 5.881, 21.444], [9.859, 9.265, 17.766], [1.541, 4.132, 21.928], [2.958, 9.395, 21.446], [4.484, 2.472, 17.693], [5.685, 9.387, 21.654], [8.566, 2.51, 19.332], [4.49, 5.762, 17.794], [2.91, 4.136, 23.402], [9.462, 2.38, 23.045], [0.425, 5.882, 21.645], [1.93, 9.388, 17.979], [8.164, 7.635, 23.419], [6.795, 4.135, 21.945], [0.107, 4.131, 23.463], [7.021, 2.489, 18.07], [2.957, 2.382, 21.445], [9.774, 6.134, 17.559], [2.911, 7.636, 23.396], [9.647, 4.22, 19.39], [8.408, 9.309, 19.27], [9.539, 0.713, 19.348], [9.459, 5.881, 23.044], [6.336, 4.282, 16.134], [8.164, 4.134, 23.419], [8.214, 9.392, 21.463], [0.572, 4.164, 17.739], [0.111, 0.632, 23.466], [1.849, 7.599, 19.839], [6.799, 0.636, 21.948], [4.822, 9.433, 17.722], [5.684, 2.385, 21.655], [6.794, 7.636, 21.946], [1.841, 5.988, 17.802], [7.081, 5.908, 17.949], [0.72, 0.239, 15.995], [8.77, 7.573, 16.191], [8.244, 2.744, 13.986], [0.024, 3.531, 13.512], [9.026, 8.523, 12.37], [2.588, 6.178, 15.482], [2.869, 2.261, 15.694], [4.133, 8.948, 11.574], [6.432, 0.869, 16.088], [7.78, 2.535, 15.942], [6.999, 1.76, 12.33], [5.539, 9.465, 14.954], [5.518, 7.096, 15.93], [0.871, 7.954, 15.917], [9.421, 9.021, 14.742], [7.417, 8.691, 17.483]]}, "run_times": ["melt and quench of 2 cells with the learned potential PET-MAD, 64 runs (161 atoms): 2,335 to 5,266 s each on 4 vCPUs (AMD EPYC, Intel Xeon).", "r²SCAN relaxation, 128 runs (161 atoms): 110 to 1,275 s each on 16 vCPUs (AMD EPYC, Intel Xeon).", "HSE06 single point, 4 runs (161 atoms): 382 to 676 s each on 16 vCPUs (AMD EPYC)."]}